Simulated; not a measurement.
{"formula": "Rb3K3CoF8", "space_group": "R-3m", "property": "relaxed structure and formation energy", "method": {"name": "r²SCAN+U (U = 2.3 eV on Co)", "program": "dft", "known_error": "On oxides and halides with a U in our tests, it missed measured formation enthalpies by 0.03 eV per atom and volumes by 1% on average. Its competing phases and elements may have used any of our builds. Put on one zero, their energies agreed within 0.13 meV per atom in nine of ten, but about one magnetic run in fifty ended in another state."}, "notes": ["A learned potential took the relaxation's first steps, and DFT finished it. No distortion of lower symmetry was looked for, except any that an order of spins or orbitals brings, so the crystal may be unstable against one.", "The hull is built from a list of measured and predicted phases of these elements, in the same method. Most of those were relaxed by a learned potential and then loosely by DFT, which in a few left the potential's cell as it was.", "The energies of the metals with a U, and of O₂, F₂ and Cl₂, each have a shift that is fitted to measured formation enthalpies.", "In our tests on fluorides of Cr and Co, the method favoured the metal's higher valence by about 0.2 eV per metal atom, which bears on the energy above the hull.", "A label such as F1 counts that element's sites, in the structure's order.", "The formation energy is relative to bcc Rb, bcc K, Co's fitted energy and F₂'s fitted energy.", "Our list of phases has no other structure of this formula, so none was compared.", "In our tests on five chlorides and bromides, the gap in r²SCAN with a U was up to 1.5 eV too narrow. We have tested no fluoride, whose gap may be several eV too narrow.", "r²SCAN+U can choose the wrong magnetic order, or give one to a crystal that really has none."], "caution": "Some of these results are doubtful; see the notes after them.", "structure": {"cell": {"a": 7.478, "c": 18.887}, "sites": [["Rb", "9d", 0.5, 0, 0.5], ["K", "9e", 0.5, 0, 0], ["Co", "3a", 0, 0, 0], ["F", "6c", 0, 0, 0.2557], ["F", "18h", 0.1334, 0.8666, 0.0626]], "relaxed_in": "r²SCAN+U (U = 2.3 eV on Co)", "before_relaxation": {"source": "a calculated one from the Alexandria database", "space_group": "R-3m", "cell": {"a": 7.589, "c": 19.182}, "sites": [["Rb", "9d", 0.5, 0, 0.5], ["K", "9e", 0.5, 0, 0], ["Co", "3a", 0, 0, 0], ["F", "6c", 0, 0, 0.2553], ["F", "18h", 0.1329, 0.8671, 0.063]]}}, "values": {"formation_energy_eV_per_atom": -2.805, "energy_above_hull_meV_per_atom": 42, "band_gap_eV": 3.61, "gap_is_direct": false, "least_direct_gap_eV": 3.71, "density_g_per_cm3": 3.18, "volume_Å3_per_atom": 20.33, "magnetic_order": "ferromagnetic", "kind_of_order_is_decided_in_this_method": false, "net_moment_μB_per_formula_unit": 3.0, "dimensions_of_bonding": 3, "is_polar": false, "nearest_neighbours_Å": {"Co–F": 2.09, "K–F": 2.61, "Rb–F": 2.74}, "neighbours": {"Rb": "6 F (2 at 2.74 and 4 at 2.79 Å)", "K": "6 F (2 at 2.61 and 4 at 2.68 Å) [KF₆ octahedron, angles 66 to 114°]", "Co": "6 F at 2.09 Å [CoF₆ octahedron]", "F1": "3 K at 2.61 Å and 3 Rb at 2.74 Å", "F2": "1 Co at 2.09 Å, 2 K at 2.68 Å and 2 Rb at 2.79 Å"}, "shortest_distances_of_other_pairs_Å": {"Rb–Rb": 3.74, "K–K": 3.74, "K–Co": 3.74, "Rb–K": 3.82, "Rb–Co": 3.82}, "lowest_mixture_of_other_formulas": [{"formula": "Rb2CoF4", "space_group": "I4/mmm", "share_of_atoms": 0.467, "formation_energy_eV_per_atom": -2.758, "structure_is_from": "the Materials Project"}, {"formula": "KF", "space_group": "Fm-3m", "share_of_atoms": 0.4, "formation_energy_eV_per_atom": -2.939, "structure_is_from": "the Materials Project"}, {"formula": "RbF", "space_group": "Fm-3m", "share_of_atoms": 0.133, "formation_energy_eV_per_atom": -2.881, "structure_is_from": "the Materials Project"}], "energy_above_that_mixture_meV_per_atom": 42}, "notes_on_the_results": {"notes": ["The magnetic order is undecided, since the lowest states are too close to rank with confidence. The spins lie 7.5 Å or more apart and hardly couple, so they would be paramagnetic at all but the lowest temperatures.", "Occupations of the d shells' natural orbitals, out of 1 for each spin, with U = 2.3 eV on Co: Co, majority 1.00 × 5 and minority 1.00 × 2, 0.08 × 2, 0.03.", "The electrons with a U may settle in several states, and this is the lowest that a search found in this cell.", "The band gap runs from the top of the valence bands at the zone-boundary point k = (0, 0.5, 1) in the minority spin to the bottom of the conduction bands at Γ in the other. The least direct gap within one spin lies at Γ. Here k is in the reciprocal axes of the conventional cell."]}, "run_times": {"relaxation_and_ground_state": ["The learned potential PET-OMat, first guess at the structure, which DFT may not use (15 atoms): 5 s on 4 vCPUs (AMD EPYC).", "r²SCAN+U single point, 3 runs (15 atoms, 3×3×3 k-mesh): from 20 s (light settings) to 33 s (spin-polarised) on 4 vCPUs (Intel Xeon), summing to 84 s.", "r²SCAN+U search for the lowest filling of the orbitals, 2 runs (15 atoms, 2×2×2 k-mesh, spin-polarised, light settings): 15 s to 4.2 min each on 4 vCPUs (Intel Xeon).", "r²SCAN+U single point, 13 runs (spin-polarised): from 11 s (15 atoms, 16 k-points, light settings) to 35 s (15 atoms, 128 k-points) on 4 vCPUs (Intel Xeon), summing to 4.8 min.", "r²SCAN+U single point, 3 runs (30 atoms, spin-polarised): from 11 s (32 k-points, light settings) to 32 s (64 k-points) on 16 vCPUs (Intel Xeon), summing to 67 s.", "r²SCAN+U relaxation (15 atoms, 3×3×3 k-mesh, spin-polarised, 5 steps): 15 s on 16 vCPUs (Intel Xeon).", "r²SCAN+U single point with band energies, 2 runs (15 atoms, 128 k-points, spin-polarised): 10 s (bands at 32 k-points) and 14 s (bands at 8 k-points) on 16 vCPUs (Intel Xeon).", "Together these used 71 vCPU-minutes."]}}